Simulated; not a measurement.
{"formula": "Zn4Te3Se", "space_group": "P-43m", "property": "point defect", "of": {"defect": "Te vacancy"}, "method": {"name": "DD-RSH-CAM supercell at one k-point, with the atoms held where r²SCAN+rVV10 left them after a search in PBEsol, and corrected for its size", "program": "VASP 6.6.1, with our DFT code for the band gap and the permittivities, and pydefect 0.10.1 for the correction", "known_error": "Seven anion vacancies' levels were 0.2 eV from measured ones on average."}, "notes": ["Charges from +2 to −4 were calculated, in a supercell of 48 atoms whose images lie 10.3 Å apart. There, at one mean-value k-point, away from Γ, VASP relaxed 19 defect structures with PBEsol, and then, with r²SCAN+rVV10, the best at each charge that the defect held. A relaxation stops, often at its first step in the second functional, once it is predicted to gain under 4 meV more in the first or 8 meV in the second, and that gain is counted. One that runs out of steps may have up to 50 meV left. The size correction (after Kumagai and Oba) uses a static permittivity of 10.2.", "VASP then ran DD-RSH-CAM on seven of the defect's structures and on the perfect cell, with the atoms held. Those are the states that were stable in r²SCAN or might become so, and the hybrid hasn't tested any other charge. The valence-band top is the perfect cell's highest level, moved by r²SCAN's step from its k-point to the true top, and the gap of 2.5 eV is DD-RSH-CAM's by our DFT code. These values leave out spin–orbit coupling, which narrows the ground state's gap by 0.24 eV. DD-RSH-CAM's share of exact exchange falls from 100% at short range to 13% at long range, which is the inverse of the crystal's electronic permittivity, and is half way between at 0.4 Å.", "The remaining notes are on the crystal's structure and ground state.", "The gap in r²SCAN+rVV10 is typically 20 to 30% too narrow, by our tests.", "With spin–orbit coupling a gap in r²SCAN+rVV10 is usually too narrow, so it needn't be nearer the real one than the gap without."], "values": {"host_band_gap_eV": 2.53, "stable_charges": [2, 0, -2], "further_charges_may_be_stable": true, "transition_levels": [{"charges": "+2/0", "above_valence_band_eV": 1.12, "below_conduction_band_eV": 1.41}, {"charges": "0/-2", "above_valence_band_eV": 1.81, "below_conduction_band_eV": 0.72}]}, "structure": {"cell": {"a": 5.974}, "sites": [["Zn", "4e", 0.2406, 0.2406, 0.2406], ["Te", "3c", 0, 0.5, 0.5], ["Se", "1a", 0, 0, 0]], "relaxed_in": "r²SCAN+rVV10", "starting_structure": "an ordered model of a disordered alloy, made by putting other elements into a structure from the Materials Project or the Crystallography Open Database and relaxing it with the learned potential PET-OMat"}, "ground_state": {"method": "r²SCAN+rVV10", "program": "our DFT code", "energy_above_hull_meV_per_atom": 18, "magnetic_order": "none"}, "notes_on_the_results": {"notes": ["As the Fermi level rises through the gap, the defect's charge goes from +2 to 0, then −2. (+2/0) lies 1.12 eV above the valence-band top and 1.41 eV below the conduction-band bottom. It takes more than one electron at once (negative U), and there the charge +1 lies 0.40 eV higher. (0/−2) lies 1.81 eV above the valence-band top and 0.72 eV below the conduction-band bottom. It takes more than one electron at once, but there the charge −1 lies 0.05 eV higher, so near that a negative U isn't shown.", "Counting from the valence-band top, the study from r²SCAN+rVV10's energies, in HSE06's gap of 2.1 eV, has (+2/0) at 0.90 eV; (0/−2) at 1.53 eV. That puts (+2/0) 1.19 eV and (0/−2) 0.56 eV below HSE06's conduction-band bottom.", "At a charge of +2, its 4 nearest Zn (at first 2.62 Å away) move about 0.55 Å outwards. At a charge of 0, its 4 nearest Zn (at first 2.62 Å away) move by up to 0.5 Å outwards and 0.7 Å inwards. At a charge of −2, its 4 nearest Zn (at first 2.62 Å away) move about 0.65 Å inwards."]}, "run_times": {"this_property": ["Our DFT code, r²SCAN DFPT permittivity and Born charges with their ground state (8 atoms, 5×5×5 k-mesh, 5×5×5 k-mesh for the density and further k-points of its own for the field's response): 55 s on 4 vCPUs (AMD EPYC).", "Our DFT code, RPA@r²SCAN dielectric matrix at one q-point with its ground state (8 atoms, 4 k-points, 890 empty bands, 150 eV screening cutoff): 13 s on 16 vCPUs (AMD EPYC).", "Our DFT code, DD-RSH-CAM single point (8 atoms, 54 k-points): 23 s on 16 vCPUs (AMD EPYC).", "Our DFT code, DD-RSH-CAM's screened stand-in single point with band energies (8 atoms, 54 k-points, bands at 1 k-point): 30 s on 16 vCPUs (AMD EPYC).", "Our DFT code, r²SCAN single point, 2 runs (8 atoms): 5 s (54 k-points) and 8 s (256 k-points) on 4 vCPUs (AMD EPYC 9R45).", "Our DFT code, r²SCAN single point with band energies, 3 runs (8 atoms): from 6 s (5×5×5 k-mesh, bands at 4 k-points) to 14 s (54 k-points, bands at 19 k-points) on 4 vCPUs, summing to 33 s.", "Our DFT code, HSE06 single point with band energies (8 atoms, 54 k-points, bands at 1 k-point): 15 s on 16 vCPUs (AMD EPYC).", "Our DFT code, r²SCAN DFPT Γ-point phonons, permittivity and Born charges with their ground state (8 atoms, 5×5×5 k-mesh, 5×5×5 k-mesh for the density and further k-points of its own for the field's response): 30 s on 16 vCPUs (AMD EPYC).", "pydefect, finite-size charge corrections, 28 runs: 2 to 3 s each on 4 vCPUs (Intel Xeon), summing to 57 s.", "Its runs, timed or not, include those on the perfect crystal, and the semilocal search for the defect's structures."]}}